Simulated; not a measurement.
{"formula": "AgInSeS", "space_group": "Cc", "property": "point defect", "of": {"defect": "Ag vacancy"}, "method": {"name": "DD-RSH-CAM supercell at one k-point, with the atoms held where r²SCAN+rVV10 left them after a search in PBEsol, and corrected for its size", "program": "VASP 6.6.1, with our DFT code for the band gap and the permittivities, and pydefect 0.10.1 for the correction", "known_error": "This sort of defect wasn't checked systematically, but donors' levels deeper than 0.1 eV were 0.4 eV from measured ones on average, and anion vacancies' 0.2 eV."}, "notes": ["Charges from +1 to −1 were calculated, in a supercell of 48 atoms whose images lie 11.1 Å apart. There, at one mean-value k-point, away from Γ, VASP relaxed six defect structures with PBEsol, and then, with r²SCAN+rVV10, the best at each charge that the defect held. A relaxation stops, often at its first step in the second functional, once it is predicted to gain under 4 meV more in the first or 8 meV in the second, and that gain is counted. One that runs out of steps may have up to 50 meV left. The size correction (after Kumagai and Oba) uses a static permittivity of 10.2 to 11.0 by axis.", "A shallow level's depth isn't the hybrid's own, since the model takes its mass and permittivity from the study in r²SCAN.", "The remaining notes are on the crystal's structure and ground state.", "r²SCAN+rVV10 puts Cu's and Ag's filled d levels too high, so such a compound's gap is typically 0.6 to 1.1 eV too narrow, and can close."], "caution": "Some of these results are doubtful; see the notes after them.", "structure": {"cell": {"a": 8.453, "b": 8.481, "c": 7.111, "beta": 126.01}, "sites": [["Ag", "4a", 0, 0.1519, 0], ["In", "4a", 0.0113, 0.3753, 0.504], ["Se", "4a", 0.1328, 0.1187, 0.746], ["S", "4a", 0.1329, 0.3884, 0.2602]], "relaxed_in": "r²SCAN+rVV10", "starting_structure": "a calculated one from the Open Quantum Materials Database"}, "values": {"host_band_gap_eV": 1.63, "stable_charges": [0, -1], "transition_levels": [{"charges": "0/-1", "above_valence_band_eV": 0.05, "below_conduction_band_eV": 1.58, "kind": "shallow acceptor"}]}, "ground_state": {"method": "r²SCAN+rVV10", "program": "our DFT code", "energy_above_hull_meV_per_atom": 5, "magnetic_order": "none"}, "notes_on_the_results": {"notes": ["VASP then ran DD-RSH-CAM on two of the defect's structures and on the perfect cell, with the atoms held. Those are the states that were stable in r²SCAN or might become so, and the hybrid hasn't tested any other charge. The valence-band top is the perfect cell's highest level, moved by r²SCAN's step from its k-point to the true top, and the gap of 1.6 eV is DD-RSH-CAM's by our DFT code. DD-RSH-CAM's share of exact exchange falls from 100% at short range to 14% at long range, which is the inverse of the crystal's electronic permittivity, and is half way between at 0.4 Å.", "As the Fermi level rises through the gap, the defect's charge goes from 0 to −1. (0/−1) is shallow: no deeper state of its hole was found, and a hydrogen-like model with a calculated band mass of 0.43 free-electron masses binds it by roughly 0.053 eV. No positive state was found to be stable in the gap.", "Counting from the valence-band top, the study from r²SCAN+rVV10's energies, in HSE06's gap of 1.2 eV, has (0/−1) shallow, about 0.053 eV from the valence-band top by a hydrogen-like model.", "At a charge of −1, its 2 nearest S (at first 2.50 to 2.54 Å away) move about 0.15 Å inwards, and its 2 nearest Se (at first 2.64 to 2.70 Å away) move about 0.2 Å inwards.", "In DD-RSH-CAM some of the charge is in a band at a charge of 0, so that state is left out.", "These further numbers aren't settled. A state at a charge of 0 isn't counted, since some of the charge is in a band. If it is counted, then by DD-RSH-CAM's own states, at 0 and −1, (0/−1) lies 0.10 eV above the valence-band top. The energy of so spread a hole depends on the cell. At its one k-point, the perfect crystal's highest filled level lies 0.24 eV below the valence-band top, and the hole gains up to 0.23 eV by exchange with itself."]}, "run_times": {"this_property": ["Our DFT code, r²SCAN DFPT permittivity and Born charges with their ground state (8 atoms, 200 k-points, further k-points of its own for the field's response): 95 s on 16 vCPUs (AMD EPYC).", "Our DFT code, RPA@r²SCAN dielectric matrix at one q-point with its ground state (8 atoms, 4 k-points, 860 empty bands, 150 eV screening cutoff): 26 s on 16 vCPUs (AMD EPYC).", "Our DFT code, DD-RSH-CAM single point (8 atoms, 75 k-points): 84 s on 16 vCPUs (AMD EPYC).", "Our DFT code, DD-RSH-CAM's screened stand-in single point with band energies (8 atoms, 75 k-points, bands at 1 k-point): 1.9 min on 16 vCPUs (AMD EPYC).", "Our DFT code, r²SCAN single point, 2 runs (8 atoms): 11 s (48 k-points) and 23 s (200 k-points) on 4 vCPUs (AMD EPYC).", "Our DFT code, r²SCAN single point with band energies (8 atoms, 120 k-points, bands at 172 k-points): 20 s on 16 vCPUs (AMD EPYC).", "Our DFT code, r²SCAN single point with band energies, 2 runs (8 atoms): 12 s (100 k-points, bands at 4 k-points) and 19 s (120 k-points, bands at 5 k-points) on 4 vCPUs (AMD EPYC).", "Our DFT code, HSE06 single point with band energies (8 atoms, 75 k-points, bands at 1 k-point): 78 s on 16 vCPUs (AMD EPYC).", "Our DFT code, r²SCAN DFPT Γ-point phonons, permittivity and Born charges with their ground state (8 atoms, 200 k-points, further k-points of its own for the field's response): 2.6 min on 16 vCPUs (AMD EPYC).", "pydefect, finite-size charge corrections, 6 runs: 2 to 3 s each on 4 vCPUs, summing to 16 s.", "Its runs, timed or not, include those on the perfect crystal, and the semilocal search for the defect's structures."]}}